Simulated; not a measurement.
{"material": "amorphous Al₇₂Sr₁₅B₁₃ oxide", "family": "silicate glasses and oxynitrides", "design": {"base": "Al", "second": "Sr", "second_percent": 15, "third": "B", "third_percent": 13, "fourth": null, "fourth_percent": 0, "nitrogen": 0}, "nominal_atomic_percent": {"Al": 29.69, "B": 5.36, "O": 58.76, "Sr": 6.19}, "method": "One cell of this glass, which learned potentials quenched from the melt and DFT then relaxed. One cell's values scatter about the glass's. Springs kept the hot anions from pairing. So fast a quench leaves more disorder than a real glass has, and the composition may really crystallise or unmix. VASP then calculated the cells in r²SCAN+rVV10 at one k-point, without spin. A cell counts as relaxed if no force is over 0.15 eV/Å. A learned potential proposes how the ions follow a strain or a field, and directions in which it slides are pinned. That can leave one cell's modulus a fifth too high. The moduli are Voigt's averages, an upper bound. Neighbours are counted within 1.32 times the cation's usual distance to its three nearest anions, and their means are over the cations. The mean bond length averages each kind of bond's median. The formation energy is from the elements' crystals and molecules, whose runs had their own cutoff and k-meshes, with no correction. The electrons' responses are plain r²SCAN's. The spectrum is of independent electrons on a finer mesh, with the empty bands raised by HSE06's shift. Tauc's line is fitted where α is 30,000 to 200,000 per cm, and no gap is given where it ends well below the cells' lowest transitions. The index is at 633 nm, from ε∞ in a finite field, with that spectrum's dispersion.", "check_against_measurements": {"summary": "Against measurements on dense films and bulk glasses of oxides and oxynitrides, this method's mean error, and its root-mean-square error in a change, were: density 1% low and 5% (45 cases); Young's modulus 18% low and 21% (29 cases); index 1% high and 3% (34 cases); dielectric constant κ 3% low and 37% (76 cases); Tauc gap 13% low and 23% (31 cases, and 1 with no value). Over amorphous materials of all sorts, they were 1% high and 2% for 50 bond lengths, and 1% high and 13% for 53 coordination numbers. No formation energy or thermal conductivity was compared.", "properties": {"density": {"bar": "met", "least_change_taken_as_resolved": "12%"}, "Young's modulus": {"bar": "missed, with an error in a change of 21% (23% among films), against a bar of 11% and 64% for predicting no change", "least_change_taken_as_resolved": "26%"}, "refractive index": {"bar": "missed, with an error in a change of 4.1% among films, against a bar of 3.5% and 19% for predicting no change", "least_change_taken_as_resolved": "7%"}, "dielectric constant κ": {"bar": "missed, with an error in a change of 37% (45% among films), against a bar of 15% and 90% for predicting no change", "least_change_taken_as_resolved": "45%"}, "Tauc gap": {"bar": "missed, with an error in a change of 23%, against a bar of 9% and 39% for predicting no change", "least_change_taken_as_resolved": "26%"}, "mean bond length": {"bar": "missed, with an error in a change of 2.7% among films, against a bar of 2% and 22% for predicting no change", "least_change_taken_as_resolved": "4%"}, "mean coordination number": {"bar": "missed, with an error in a change of 13% (15% among films), against a bar of 10% and 69% for predicting no change", "least_change_taken_as_resolved": "17%"}}}, "atoms_in_the_cell": {"Al": 30, "B": 6, "O": 60, "Sr": 6}, "density_g_per_cm3": 3.066, "youngs_modulus_gpa": 99.5, "mean_coordination": 4.357, "mean_bond_length_angstrom": 1.894, "formation_energy_ev_per_atom": -3.164, "bulk_modulus_gpa": 74.811, "shear_modulus_gpa": 38.918, "failures": [], "structure_from_the_learned_potential": {"cubic_cell_side_angstrom": 10.879, "positions_angstrom": {"Al": [[2.292, 3.228, 9.639], [9.014, 7.368, 4.366], [0.625, 4.195, 7.792], [3.166, 1.457, 1.234], [10.781, 4.835, 0.015], [1.209, 3.333, 2.36], [8.806, 3.495, 1.385], [6.345, 10.009, 1.095], [2.304, 3.735, 5.0], [0.877, 6.274, 5.893], [8.157, 0.878, 2.867], [5.327, 5.014, 5.746], [4.847, 3.137, 8.248], [9.275, 9.065, 2.222], [6.363, 7.48, 5.375], [4.004, 4.263, 2.321], [10.162, 10.501, 4.828], [4.555, 9.444, 3.938], [8.978, 6.53, 0.843], [6.93, 7.621, 10.05], [4.105, 5.881, 9.656], [2.679, 1.39, 7.243], [9.278, 10.664, 7.799], [1.232, 9.654, 6.4], [7.62, 3.87, 9.746], [10.12, 8.934, 10.295], [1.232, 7.204, 8.377], [2.273, 0.822, 4.158], [6.14, 2.176, 1.358], [7.062, 5.083, 3.461]], "B": [[5.723, 5.843, 1.109], [7.849, 8.448, 7.248], [6.716, 6.222, 8.098], [3.401, 6.983, 4.567], [9.265, 2.517, 8.114], [3.791, 9.43, 1.386]], "O": [[2.535, 1.956, 5.529], [4.564, 3.83, 6.694], [0.834, 3.523, 4.018], [2.251, 10.582, 7.431], [5.655, 5.149, 2.346], [5.633, 6.591, 9.113], [8.692, 7.88, 10.575], [8.525, 4.431, 2.827], [6.117, 0.717, 0.452], [10.309, 6.325, 4.894], [7.136, 3.399, 0.598], [2.176, 1.981, 10.797], [3.459, 10.668, 0.859], [0.651, 8.488, 9.376], [6.201, 6.228, 6.744], [9.679, 9.071, 3.971], [9.181, 0.927, 4.298], [2.347, 4.556, 1.818], [8.097, 7.974, 5.994], [9.665, 10.431, 9.458], [5.003, 9.395, 2.158], [10.758, 3.519, 1.217], [3.856, 0.15, 4.026], [4.518, 5.749, 0.503], [1.529, 4.576, 6.312], [7.807, 9.772, 7.54], [3.282, 8.231, 4.032], [6.161, 9.126, 10.474], [1.419, 7.927, 6.658], [8.703, 1.407, 7.533], [7.491, 5.194, 8.596], [1.097, 10.506, 4.731], [8.997, 1.755, 1.644], [6.629, 1.699, 2.998], [7.475, 7.584, 8.254], [7.33, 6.683, 4.106], [6.854, 6.494, 0.699], [1.954, 1.633, 2.559], [6.353, 2.861, 8.996], [8.97, 4.864, 0.057], [9.096, 7.332, 2.413], [4.432, 2.669, 1.556], [2.823, 6.885, 9.056], [0.224, 5.976, 7.692], [0.94, 4.357, 9.61], [1.713, 2.581, 8.104], [10.383, 10.139, 6.56], [5.788, 9.072, 5.042], [6.578, 4.157, 4.848], [2.26, 6.229, 4.619], [4.306, 1.467, 7.919], [4.656, 6.486, 4.918], [3.809, 3.874, 4.052], [9.069, 2.76, 9.45], [7.823, 10.094, 2.133], [10.022, 3.349, 7.338], [10.475, 9.552, 1.062], [3.088, 8.374, 1.045], [10.814, 6.436, 0.619], [3.786, 4.119, 9.339]], "Sr": [[10.648, 1.124, 0.111], [1.454, 7.109, 2.32], [6.491, 0.483, 8.982], [5.282, 1.992, 4.981], [2.955, 9.331, 9.619], [9.498, 3.575, 4.942]]}}, "structure_relaxed_by_dft": {"cubic_cell_side_angstrom": 10.852, "positions_angstrom": {"Al": [[2.296, 3.208, 9.63], [8.975, 7.343, 4.349], [0.645, 4.206, 7.796], [3.156, 1.439, 1.254], [10.766, 4.83, 0.034], [1.195, 3.341, 2.388], [8.783, 3.479, 1.369], [6.322, 9.978, 1.095], [2.312, 3.727, 5.023], [0.867, 6.261, 5.883], [8.141, 0.878, 2.849], [5.266, 4.976, 5.7], [4.844, 3.122, 8.24], [9.249, 9.035, 2.22], [6.321, 7.441, 5.353], [3.991, 4.256, 2.34], [10.146, 10.476, 4.81], [4.547, 9.432, 3.927], [8.922, 6.509, 0.832], [6.903, 7.605, 10.003], [4.09, 5.858, 9.626], [2.675, 1.386, 7.243], [9.256, 10.637, 7.758], [1.239, 9.624, 6.373], [7.626, 3.872, 9.718], [10.095, 8.906, 10.264], [1.223, 7.203, 8.358], [2.276, 0.828, 4.154], [6.117, 2.182, 1.362], [7.04, 5.056, 3.447]], "B": [[5.709, 5.825, 1.1], [7.816, 8.442, 7.196], [6.708, 6.196, 8.058], [3.366, 6.985, 4.546], [9.262, 2.515, 8.096], [3.777, 9.375, 1.384]], "O": [[2.544, 1.949, 5.53], [4.534, 3.803, 6.688], [0.833, 3.52, 4.052], [2.248, 10.554, 7.409], [5.637, 5.133, 2.339], [5.624, 6.547, 9.083], [8.66, 7.861, 10.53], [8.505, 4.415, 2.812], [6.078, 0.718, 0.464], [10.255, 6.282, 4.897], [7.103, 3.4, 0.588], [2.185, 1.954, 10.775], [3.414, 10.617, 0.892], [0.669, 8.502, 9.352], [6.179, 6.184, 6.707], [9.667, 9.038, 3.961], [9.17, 0.929, 4.27], [2.336, 4.559, 1.843], [8.073, 7.941, 5.955], [9.597, 10.396, 9.428], [4.998, 9.354, 2.159], [10.73, 3.508, 1.232], [3.864, 0.171, 4.002], [4.505, 5.736, 0.493], [1.574, 4.595, 6.335], [7.776, 9.774, 7.461], [3.259, 8.235, 4.004], [6.118, 9.103, 10.441], [1.423, 7.903, 6.634], [8.703, 1.412, 7.491], [7.521, 5.2, 8.567], [1.107, 10.478, 4.713], [8.948, 1.734, 1.593], [6.617, 1.703, 2.995], [7.432, 7.592, 8.21], [7.29, 6.659, 4.083], [6.846, 6.472, 0.684], [1.944, 1.645, 2.572], [6.377, 2.869, 8.933], [8.954, 4.843, 0.05], [9.041, 7.309, 2.403], [4.411, 2.665, 1.576], [2.815, 6.86, 9.016], [0.206, 5.976, 7.689], [0.961, 4.355, 9.609], [1.704, 2.575, 8.094], [10.367, 10.097, 6.539], [5.744, 9.045, 5.072], [6.552, 4.13, 4.831], [2.223, 6.236, 4.589], [4.293, 1.45, 7.95], [4.618, 6.48, 4.91], [3.819, 3.895, 4.084], [9.062, 2.733, 9.44], [7.796, 10.063, 2.13], [10.019, 3.361, 7.335], [10.442, 9.528, 1.056], [3.108, 8.305, 1.011], [10.769, 6.438, 0.615], [3.789, 4.096, 9.329]], "Sr": [[10.638, 1.106, 0.098], [1.46, 7.102, 2.286], [6.528, 0.5, 8.981], [5.301, 1.96, 5.0], [3.029, 9.314, 9.557], [9.456, 3.631, 4.965]]}}, "run_times": ["melt and quench on the learned potential PET-MAD-S 1.6 (with VASP's single points, to correct its pressure), 6 runs (97 to 102 atoms): 5,754 to 8,146 s each on 4 vCPUs (AMD EPYC).", "r²SCAN+rVV10 relaxation in VASP, 6 runs (97 to 102 atoms): 227 to 1,111 s each on 16 vCPUs (AMD EPYC, Intel Xeon).", "r²SCAN response to a field in VASP, 4 runs (97 to 102 atoms): 526 to 1,645 s each on 16 vCPUs (AMD EPYC, Intel Xeon).", "r²SCAN+rVV10 force constants in VASP, 4 runs (97 to 102 atoms): 552 to 1,318 s each on 16 vCPUs (AMD EPYC).", "r²SCAN+rVV10 elastic constants in VASP, 6 runs (97 to 102 atoms): 781 to 1,950 s each on 16 vCPUs (AMD EPYC, Intel Xeon).", "HSE06 levels in VASP, 4 runs (97 to 102 atoms): 88 to 175 s each on 16 vCPUs (AMD EPYC, Intel Xeon).", "r²SCAN optical spectrum in VASP, 4 runs (97 to 102 atoms): 530 to 826 s each on 16 vCPUs (AMD EPYC, Intel Xeon)."]}